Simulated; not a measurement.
{"formula": "Ca5Mg2", "space_group": "R-3m", "property": "Bader charges", "method": {"name": "r²SCAN, with Bader's analysis of the density", "program": "our DFT code", "known_error": "In our tests on over 100 crystals, our DFT code's and VASP's mean charges of an element differed by 0.01 e in the median, and by about 0.3 e at most, in perchlorates, where our DFT code's match a calculation with all the electrons."}, "notes": ["Sites are numbered by element in the order of the structure's list, and are given only where an element's atoms differ by 0.05 e or more.", "A Bader charge is not an oxidation state: in a salt it's usually smaller, and in an alloy it also counts how the atoms share the space.", "Our own script averages the atoms' charges, and gives any maximum of the density on a bond between two like atoms of a non-metal or metalloid to those atoms.", "Electrons between the atoms, as in an electride, count as an atom's unless the density has a maximum there."], "values": {"mean_charges_e": {"Ca": 0.98, "Mg": -2.44}, "charges_of_unlike_sites_e": {"Ca1": 1.17, "Ca2": 0.73, "Ca3": 1.13}, "mean_basin_volumes_Å3": {"Ca": 23.4, "Mg": 67.8}}, "structure": {"cell": {"a": 5.87, "c": 25.391}, "sites": [["Ca", "3a", 0, 0, 0], ["Ca", "6c", 0, 0, 0.1456], ["Ca", "6c", 0, 0, 0.4164], ["Mg", "6c", 0, 0, 0.2793]], "relaxed_in": "r²SCAN", "starting_structure": "a calculated one from the Alexandria database"}, "ground_state": {"method": "r²SCAN", "program": "our DFT code", "energy_above_hull_meV_per_atom": 40, "magnetic_order": "none"}, "run_times": {"this_property": ["Our DFT code, r²SCAN single point with Bader charges (7 atoms, 392 k-points): 15 s on 4 vCPUs (AMD EPYC)."]}}